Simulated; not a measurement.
{"formula": "TiSn9O20", "space_group": "C2/m", "property": "vacancy", "of": {"defect": "O vacancy", "site": ["O", "4g", 0, 0.2987, 0], "charge": 0}, "method": {"name": "r²SCAN supercell, relaxed in a fixed cell", "program": "dft", "known_error": "In 25 pure metals the vacancy's energy was 0.3 eV from the measured one on average and up to 1.1 eV off, and O's in twelve oxides 0.8 eV and up to 1.9; no alloy or metallic compound was checked, and of magnetic compounds only two oxides, whose O vacancies were 0.3 and 0.9 eV too high."}, "notes": ["It is in a supercell of 90 atoms that repeats every 10.0 Å.", "In the compound the chemical potential of O is at most its element's, and wherever it is lower, the vacancy costs less by as much.", "Only the neutral defect was calculated, though in a crystal with a gap a charged one may cost less.", "An element's sites are numbered in the order in which the structure lists them.", "The values leave out spin–orbit coupling.", "The remaining notes are on the crystal's structure and ground state.", "The gap in r²SCAN is typically 20 to 30% too narrow, by our tests."], "values": {"formation_energy_with_its_atom_put_in_its_element_eV": 4.36, "the_same_with_no_atom_moved_eV": 5.0, "element_as": "O₂ molecules", "change_of_net_moment_muB": 0.0}, "structure": {"cell": {"a": 14.379, "b": 6.705, "c": 7.425, "beta": 92.48}, "sites": [["Ti", "2a", 0, 0, 0], ["Sn", "2c", 0, 0, 0.5], ["Sn", "4i", 0.1976, 0, 0.1988], ["Sn", "4i", 0.1994, 0, 0.7015], ["Sn", "4i", 0.3992, 0, 0.4013], ["Sn", "4i", 0.4012, 0, 0.9022], ["O", "4g", 0, 0.2987, 0], ["O", "4i", 0.0565, 0, 0.2469], ["O", "4i", 0.1329, 0, 0.9428], ["O", "4i", 0.2599, 0, 0.4554], ["O", "4i", 0.338, 0, 0.1451], ["O", "4i", 0.4618, 0, 0.6567], ["O", "8j", 0.1009, 0.1946, 0.5952], ["O", "8j", 0.1999, 0.3056, 0.1976]], "relaxed_in": "r²SCAN", "starting_structure": "a calculated one from the Materials Project"}, "ground_state": {"method": "r²SCAN", "program": "dft", "energy_above_hull_meV_per_atom": 11, "magnetic_order": "none"}, "notes_on_the_results": {"notes": ["Of the sites that DFT relaxed, the cheapest is O1.", "Relaxing moves the nearest atoms: 1 Ti by 0.26 Å outwards; 2 Sn by 0.12 Å inwards.", "The crystal's gap in r²SCAN is 2.21 eV, and the vacancy leaves 2.0 electrons in it, about 1.1 eV above the valence band.", "A learned potential (PET-OMat) gave DFT its first guesses, and found no other low minimum by pushing the atoms around this vacancy. Also relaxed: O7, 0.18 eV higher (its largest move is Sn's 0.10 Å and its highest filled level lies about 1.0 eV above the valence band); O3, 0.21 eV higher (its largest move is Ti's 0.25 Å, its shortest new contact is Sn–Sn at 3.25 Å and its highest filled level lies about 1.0 eV above the valence band); O8, 0.22 eV higher (its largest move is Sn's 0.10 Å and its highest filled level lies about 1.0 eV above the valence band); O2, 0.23 eV higher; O6, 0.23 eV higher; O5, 0.24 eV higher; O4, 0.24 eV higher."]}, "run_times": {"this_property": ["The learned potential PET-OMat, relaxations of a supercell with a vacancy (89 atoms, 8 defect positions): 3.3 min on 16 vCPUs (AMD EPYC).", "r²SCAN relaxation in a fixed cell, 12 runs (8 k-points): from 32 s (89 atoms, 7 steps) to 69 s (89 atoms, 9 steps) on 16 vCPUs (AMD EPYC), summing to 10 min.", "r²SCAN single point, 32 runs: from 14 s (30 atoms, 81 k-points) to 71 s (89 atoms, 8 k-points, spin-polarised) on 16 vCPUs (AMD EPYC), summing to 22 min.", "r²SCAN single point (30 atoms, 24 k-points): 19 s on 4 vCPUs (AMD EPYC).", "Together these used 9.4 vCPU-hours.", "Its runs, timed or not, include those on the perfect crystal, but not any shared ones behind its element's energy."]}}